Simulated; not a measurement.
{"formula": "NbIrSn", "space_group": "F-43m", "property": "Mössbauer parameters", "of": {"nucleus": "193Ir"}, "method": {"name": "r²SCAN", "program": "dft", "known_error": "In our tests its isomer shifts missed 7 measured ones by 0.12 mm/s on average, of a range of 2.5, but none was in an alloy."}, "notes": ["The parameters are for atoms at rest. They are calculated with harder PAW data than usual. Velocities are for the γ ray of 73 keV.", "The isomer shift is against Ir metal, from the density at the nucleus by a straight line that is fitted to the measured shifts of 7 sites. So few sites make the known error itself unsure, and five of them are complex ions, which we calculated in salts of our own choice.", "The line was fitted to shifts from −2.26 to +0.26 mm/s, so one outside that range may be further off.", "The values leave out spin–orbit coupling.", "The remaining notes are on the crystal's structure and ground state.", "In an intermetallic compound, boride, carbide or silicide of a transition metal, the gap in r²SCAN can be too wide as well as too narrow."], "structure": {"cell": {"a": 6.202}, "sites": [["Nb", "4a", 0, 0, 0], ["Ir", "4c", 0.25, 0.25, 0.25], ["Sn", "4b", 0.5, 0.5, 0.5]], "relaxed_in": "r²SCAN", "starting_structure": "a calculated one from the Alexandria database"}, "values": {"sites": {"Ir": {"isomer_shift_mm_per_s": 1.04, "quadrupole_splitting_mm_per_s": 0}}}, "ground_state": {"method": "r²SCAN", "program": "dft", "energy_above_hull_meV_per_atom": 0, "magnetic_order": "none"}, "notes_on_the_results": {"notes": ["By Löwdin's projections, Ir's d orbitals hold 8.01 electrons. These counts move charge from anions to cations, so they compare only between sites with like neighbours, and to about 0.03 electron."]}, "run_times": {"this_property": ["r²SCAN single point with electric field gradients (3 atoms, 9×9×9 k-mesh, 800 eV cutoff): 6 s on 4 vCPUs (AMD EPYC).", "r²SCAN single point (3 atoms, 9×9×9 k-mesh): 4 s on 4 vCPUs (AMD EPYC).", "Together these used 40 vCPU-seconds."]}}